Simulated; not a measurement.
{"formula": "BaCu2P4", "space_group": "Fddd", "property": "Seebeck coefficient against doping and temperature", "of": {"carriers": "electrons"}, "method": {"name": "Boltzmann equation at a constant relaxation time, on HSE06's bands with spin–orbit coupling, as our own script fitted them to its levels and r²SCAN's", "program": "The DFT code and BoltzTraP2 26.3.1", "known_error": "In our tests on five undoped semimetals at 300 K, it had the wrong sign in two, and missed the measured coefficients by 8 to 79 μV/K, while it gave another, Fe₂VAl, a false gap of about 1 eV. In later tests with the DFT code on ScAs and WSi₂, whose bands overlap by over 1 eV, it had the right signs, and missed their small coefficients by up to 7 μV/K. Our only test on a doped crystal whose bands overlap by over 0.1 eV in r²SCAN was Cu₃SbSe₄, which is really a semiconductor, and there it missed measured coefficients by up to 370 μV/K. Our checks add no k-points between the lines that a note describes, so a value can occasionally be off by several times what they show, above all where many bands cross near an edge, as in a supercell."}, "notes": ["Each mass is that of one parabolic band with as many electrons and the same conductivity or Seebeck coefficient. Those are of the electrons alone, and count the undoped crystal's own among them.", "The values without an axis are for grains of all orientations side by side.", "While one sign of carrier conducts, the coefficient depends on how the relaxation time changes with energy, and not on its length. The second set of values has scattering in proportion to the density of states, which in doped crystals missed measurements by more, nearly always falling short, and sometimes had the wrong sign. Among undoped semimetals it had the measured sign in CoSi, NbP, NbAs, TaAs and ScAs, but on r²SCAN's bands not in Fe₂VAl.", "Doping only moves the Fermi level in the static crystal's bands, which is crude at 10²¹ per cm³. Phonon drag and polarons are left out, and whether the crystal can be so doped or so heated isn't calculated."], "caution": "Some of these results are doubtful; see the notes after them.", "structure": {"origin_choice": 2, "cell": {"a": 5.436, "b": 10.204, "c": 18.948}, "sites": [["Ba", "8a", 0.125, 0.125, 0.125], ["Cu", "16g", 0.125, 0.125, 0.5033], ["P", "32h", 0.0578, 0.3154, 0.5707]], "relaxed_in": "r²SCAN", "starting_structure": "a calculated one from the Materials Project"}, "values": {"net_doping_per_cm3": [1e+18, 1e+19, 1e+20, 1e+21], "seebeck_coefficient_microvolt_per_K": {"300 K": [0, -2, -18, -28], "600 K": [-2, -5, -29, -49], "900 K": [-3, -5, -30, -65]}, "seebeck_coefficient_with_scattering_by_density_of_states_microvolt_per_K": {"300 K": [8, 6, -9, -13], "600 K": [10, 9, -4, -16], "900 K": [6, 5, -2, -21]}, "seebeck_coefficient_by_axis_microvolt_per_K": {"a": {"300 K": [19, 17, -5, -34], "600 K": [23, 20, -11, -63], "900 K": [20, 17, -13, -85]}, "b": {"300 K": [-22, -23, -31, -18], "600 K": [-29, -32, -47, -29], "900 K": [-21, -23, -43, -42]}, "c": {"300 K": [7, 5, -10, -32], "600 K": [6, 3, -21, -56], "900 K": [-4, -6, -30, -71]}}, "conductivity_over_relaxation_time_1e18_per_ohm_m_s": {"300 K": [13, 13, 14, 48], "600 K": [15, 15, 16, 47], "900 K": [18, 18, 19, 46]}, "conductivity_over_relaxation_time_by_axis_1e18_per_ohm_m_s": {"a": {"300 K": [11, 11, 11, 43], "600 K": [14, 14, 13, 43], "900 K": [17, 17, 17, 44]}, "b": {"300 K": [15, 15, 18, 52], "600 K": [17, 17, 19, 50], "900 K": [20, 20, 22, 47]}, "c": {"300 K": [13, 13, 13, 48], "600 K": [15, 15, 15, 48], "900 K": [18, 18, 18, 46]}}, "undoped_seebeck_coefficient_microvolt_per_K": {"300 K": 0, "600 K": -2, "900 K": -3}, "undoped_seebeck_coefficient_with_scattering_by_density_of_states_microvolt_per_K": {"300 K": 8, "600 K": 11, "900 K": 6}, "undoped_seebeck_coefficient_by_axis_microvolt_per_K": {"a": {"300 K": 19, "600 K": 23, "900 K": 20}, "b": {"300 K": -22, "600 K": -29, "900 K": -20}, "c": {"300 K": 7, "600 K": 6, "900 K": -4}}, "undoped_conductivity_over_relaxation_time_1e18_per_ohm_m_s": {"300 K": 13, "600 K": 15, "900 K": 18}, "undoped_conductivity_over_relaxation_time_by_axis_1e18_per_ohm_m_s": {"a": {"300 K": 11, "600 K": 14, "900 K": 17}, "b": {"300 K": 15, "600 K": 17, "900 K": 20}, "c": {"300 K": 13, "600 K": 15, "900 K": 18}}, "undoped_carriers_of_each_sign_per_cm3": {"300 K": 8e+19, "600 K": 1e+20, "900 K": 1.4e+20}, "fermi_level_above_the_conduction_band_bottom_eV": {"300 K": [0.13, 0.13, 0.18, 0.46], "600 K": [0.13, 0.13, 0.17, 0.46], "900 K": [0.12, 0.13, 0.17, 0.44]}, "conductivity_mass_in_electron_masses": {"300 K": [0.34, 0.35, 0.37, 0.59], "600 K": [0.38, 0.38, 0.4, 0.6], "900 K": [0.43, 0.43, 0.45, 0.62]}, "seebeck_mass_in_electron_masses": {"300 K": [0.53, 0.53, 0.56, 0.92], "600 K": [0.57, 0.57, 0.6, 0.83], "900 K": [0.63, 0.63, 0.65, 0.79]}, "highest_power_factor_over_relaxation_time_1e10_W_per_m_K2_s": {"300 K": 3.8, "600 K": 12, "900 K": 20}, "doping_at_that_power_factor_per_cm3": {"300 K": 9e+20, "600 K": 8e+20, "900 K": 9e+20}, "seebeck_coefficient_at_that_power_factor_microvolt_per_K": {"300 K": -30, "600 K": -56, "900 K": -70}, "overlap_of_these_bands_eV": 0.26}, "ground_state": {"method": "r²SCAN", "program": "dft", "energy_above_hull_meV_per_atom": 0, "magnetic_order": "none"}, "notes_on_the_results": {"notes": ["The bands are r²SCAN's, corrected by a fit to HSE06's own levels at 36 k-points. Near the edges the fit misses a point that is left out of it by about 7 meV, on average.", "The bands have an overlap of 0.26 eV. A narrow gap or an overlap can change much with the method, and these results with it. HSE06 was made self-consistent on a thin k-mesh, which can widen a narrow gap by about 0.05 eV.", "Within 0.3 eV of their bottom, the conduction bands have minima at a point near k = (0, 0.69, 0) (2 valleys). Here k is in the reciprocal axes of the conventional cell. Valleys with a barrier of under 15 meV between them count as one. Where two bands cross, the interpolation can make the crossing look like a valley.", "The sums count the calculated bands' states within 1.2 eV of the band edges, with BoltzTraP2's limit on the Fermi function's argument (fd._FD_XMAX) set to 60. For the second set, our script finds the mean squared velocity at each energy in bins of 0.005 meV, on up to eight randomly shifted k-meshes.", "BoltzTraP2 interpolated the bands from 1,770 k-points that symmetry leaves distinct, and misses further points near the edges by about 1 meV. The crystal's lattice planes lie up to 9.5 Å apart, so each k-point near a band edge was put on a line of 16 across the zone, at right angles to those planes. As a check, the sums were repeated with lines of half as many, and with a Fourier series that is smoother from one line to the next, and on a coarser mesh of the interpolated bands, each time with other random shifts. That changes the given tables of Seebeck coefficients and conductivities by 3% or less, with a coefficient's size taken as at least 86 μV/K and at most 500.", "If the real crystal has a gap, even HSE06 may leave it too narrow or closed, since the structure was relaxed without one, which can move the bonds that set it.", "The undoped crystal's own electrons and holes change the coefficient by 10 μV/K or more up to 10²⁰ per cm³ at 300 K, up to 10²⁰ at 600 K and up to 10²⁰ at 900 K, and the second set's often at heavier doping and lower temperature too. Those values hang on the overlap, and on giving electrons and holes the same relaxation time.", "The undoped values hang on the overlap, and the coefficient above all on the assumption that electrons and holes have the same relaxation time. At 600 and 900 K the two sets disagree even in its sign, so the bands alone don't settle it.", "The highest power factor is sought among the dopings of 10¹⁷ to 10²¹ per cm³ that give the coefficient the carriers' own sign, and leave the Fermi level within 0.5 eV of the overlap. At 300, 600 and 900 K its coefficient is under 100 μV/K in size, so the carriers' own conduction of heat would leave a poor thermoelectric."]}, "run_times": {"this_property": ["r²SCAN+SOC single point with band energies, 26 runs (14 atoms, 240 k-points): from 23 s (bands at 8 k-points) to 5.5 min (bands at 101 k-points) on 16 vCPUs, summing to 36 min.", "Gaussian-process model of a hybrid's correction to the bands, 3 runs: 2 s each on 4 vCPUs (AMD EPYC), summing to 6 s.", "HSE06+SOC single point with band energies, 2 runs (14 atoms, 12 k-points, light settings): 2.4 min (bands at 12 k-points) and 4.0 min (bands at 18 k-points) on 16 vCPUs (AMD EPYC).", "BoltzTraP2, band interpolation and Boltzmann transport, 4 runs (14 atoms, 8 bands): from 35 s to 73 s (both of those: 1,770 irreducible k-points) on 4 vCPUs (AMD EPYC), summing to 3.7 min.", "BoltzTraP2, band interpolation and search for valleys (14 atoms, 8 bands, 564 irreducible k-points): 19 s on 4 vCPUs (AMD EPYC).", "Together these used 12 vCPU-hours."]}}